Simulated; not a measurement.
{"formula": "ZnCr2S4", "space_group": "Fd-3m", "property": "the elastic constants, and the bulk, shear and Young's moduli, in a hybrid", "method": {"name": "small strains in a hybrid, starting from the crystal as relaxed in B3LYP", "program": "dft", "run_in": "B3LYP", "as_run": ["The DFT code strained the relaxed crystal in B3LYP. Its stresses aren't corrected for its coarse k-mesh, since r²SCAN may not hold this insulator's state."], "in_general": "The crystal is strained slightly along each independent direction, in the hybrid that relaxed it and its own magnetic order. Each cell's atoms are relaxed on a coarse k-mesh, and r²SCAN's change of stress on a fine one corrects for that, except in a magnetic or correlated insulator, or where a strain nearly closes r²SCAN's gap. The moduli are Hill's means at 0 K. The DFT code relaxes the crystal and each strained cell's atoms, and gives the stresses. Our own scripts combine them and fit the constants."}, "caution": "Some of these results are doubtful; see the notes after them.", "structure": {"origin_choice": 2, "cell": {"a": 10.156}, "sites": [["Zn", "8a", 0.125, 0.125, 0.125], ["Cr", "16d", 0.5, 0.5, 0.5], ["S", "32e", 0.2603, 0.2603, 0.2603]], "relaxed_in": "B3LYP", "starting_structure": "a measured one from the Crystallography Open Database"}, "values": {"bulk_modulus_in_GPa": 86, "shear_modulus_in_GPa": 47, "Young's_modulus_in_GPa": 119}, "notes_on_the_results": {"notes": ["The DFT code strained the relaxed crystal in B3LYP. Its stresses aren't corrected for its coarse k-mesh, since r²SCAN may not hold this insulator's state.", "Elastic constants in GPa (atoms relaxed under strains of about 1%): C₁₁ = 135, C₁₂ = 61.9, C₄₄ = 55.1.", "A polycrystal, by Hill's mean: bulk modulus 86.4 GPa, shear modulus 46.9 GPa, Young's modulus 119 GPa, Poisson's ratio 0.27."]}, "run_times": {"this_calculation": ["B3LYP relaxation in a fixed cell for the elastic constants, 3 runs (14 atoms, 3×3×3 k-mesh, spin-polarised): from 61 s to 1.7 min (both of those: 3 steps) on 16 vCPUs (Intel Xeon), summing to 3.9 min."]}}